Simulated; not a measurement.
{"formula": "TiRhAu2", "space_group": "P4/nmm", "property": "Mössbauer parameters", "of": {"nucleus": "197Au"}, "method": {"name": "r²SCAN", "program": "dft", "known_error": "Those of linear gold(I) were 11 to 38% too small, and those of square-planar gold(III) up to 1.9 mm/s off, most of all where the measured one is near zero."}, "notes": ["Spin–orbit coupling is left out, which can move the gradients at and beside Au. In our tests it moved some heavy elements' by next to nothing, and Bi's in Bi₂Se₃ by over half.", "The line was fitted to shifts from −1.47 to +2.45 mm/s, so one outside that range may be further off."], "caution": "Some of these results are doubtful; see the notes after them.", "structure": {"origin_choice": 2, "cell": {"a": 4.027, "c": 7.879}, "sites": [["Ti", "2c", 0.25, 0.25, 0.2134], ["Rh", "2a", 0.75, 0.25, 0], ["Au", "2b", 0.75, 0.25, 0.5], ["Au", "2c", 0.25, 0.25, 0.7571]], "relaxed_in": "r²SCAN", "starting_structure": "a calculated one from the Alexandria database"}, "values": {"sites": {"Au1": {"isomer_shift_mm_per_s": null, "quadrupole_splitting_mm_per_s": 0.05, "Vzz_1e21_V_per_m2": 0.49, "asymmetry": 0, "Vzz_axis": "along c"}, "Au2": {"isomer_shift_mm_per_s": null, "quadrupole_splitting_mm_per_s": -1.05, "Vzz_1e21_V_per_m2": -9.92, "asymmetry": 0, "Vzz_axis": "along c"}}}, "ground_state": {"method": "r²SCAN", "program": "dft", "energy_above_hull_meV_per_atom": 0, "magnetic_order": "none"}, "notes_on_the_results": {"notes": ["The parameters are for atoms at rest. Velocities are for the γ ray of 77.3 keV. The splitting has the sign of eQVzz, for the ground level's tabulated quadrupole moment Q of +547 mb (Stone, IAEA, INDC(NDS)-0833, 2021). A site's number counts its element's sites in the structure's order.", "At Au1 the isomer shift comes out as +1.35 mm/s.", "At Au1, a coarser mesh of k-points changes the quadrupole splitting by 0.01 mm/s.", "At Au2 the isomer shift comes out as +2.84 mm/s.", "By Löwdin's projections in the DFT code, Au1's d orbitals hold 9.69 electrons, and dxy + dx²−y² − (dxz + dyz)/2 − dz² is +0.01, with z along the axis of Vzz; Au2's d orbitals hold 9.64 electrons, and dxy + dx²−y² − (dxz + dyz)/2 − dz² is −0.03, with z along the axis of Vzz. These counts move charge from anions to cations, so they compare only between sites with like neighbours, and to about 0.03 electron. A positive imbalance makes Vzz more positive, but uneven p orbitals, which aren't counted, often outweigh it.", "The isomer shift is against a source in Pt, from the density at the nucleus by a straight line that is fitted to the measured shifts of 12 sites. It misses those by nearly a fifth of their range, so the shift isn't given as a value."]}, "run_times": {"this_property": ["r²SCAN single point with electric field gradients (8 atoms, 3,150 k-points): 86 s on 4 vCPUs (Intel Xeon).", "r²SCAN single point with electric field gradients on a coarser k-mesh as a check (8 atoms, 1,440 k-points): 61 s on 4 vCPUs (Intel Xeon).", "r²SCAN single point (8 atoms, 648 k-points): 21 s on 4 vCPUs (AMD EPYC).", "Together these used 11 vCPU-minutes."]}}